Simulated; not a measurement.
{"formula": "TiCu4", "space_group": "I4/m", "property": "relaxed structure and formation energy", "method": {"name": "r²SCAN", "program": "dft", "known_error": "On alloys and other crystals with few anions or none in our tests, it missed measured formation enthalpies by 0.05 eV per atom and volumes by 1.5% on average. Its competing phases and elements may have used any of our builds. Put on one zero, their energies agreed within 0.13 meV per atom in nine of ten, but about one magnetic run in fifty ended in another state."}, "notes": ["A learned potential took the relaxation's first steps, and DFT finished it. No distortion of lower symmetry was looked for, except any that an order of spins or orbitals brings, so the crystal may be unstable against one.", "The hull is built from a list of measured and predicted phases of these elements, in the same method. Most of those were relaxed by a learned potential and then loosely by DFT, which in a few left the potential's cell as it was.", "In our tests the cohesive energies of 22 transition metals missed by 0.4 eV per atom on average, and a compound carries its elements' errors in proportion.", "The states at the Fermi level are averaged over about 0.1 eV.", "The formation energy is relative to ω-Ti (lower in r²SCAN than its usual form) and fcc Cu."], "values": {"formation_energy_eV_per_atom": -0.084, "energy_above_hull_meV_per_atom": 7, "cohesive_energy_eV_per_atom": 4.14, "band_gap_eV": 0.0, "states_at_fermi_level_per_eV_per_atom": 0.42, "unenhanced_sommerfeld_coefficient_mJ_per_K2_per_mol_of_atoms": 0.99, "density_g_per_cm3": 8.15, "volume_Å3_per_atom": 12.31, "magnetic_order": "none", "dimensions_of_bonding": 3, "is_polar": false, "nearest_neighbours_Å": {"Cu–Cu": 2.56, "Ti–Cu": 2.59}, "neighbours": {"Ti": "12 Cu (4 at 2.59 and 8 at 2.60 Å) [cuboctahedron]", "Cu": "9 Cu at 2.56 to 2.61 Å and 3 Ti (1 at 2.59 and 2 at 2.60 Å) [cuboctahedron]"}, "shortest_distances_of_other_pairs_Å": {"Ti–Ti": 3.67}, "lowest_mixture_of_other_formulas": [{"formula": "TiCu3", "space_group": "Pmmn", "share_of_atoms": 0.8, "formation_energy_eV_per_atom": -0.099, "structure_is_from": "the Materials Project"}, {"formula": "Cu", "share_of_atoms": 0.2}], "energy_above_that_mixture_meV_per_atom": -5}, "measured": ["Measured on TiCu4 (Pnma): formation enthalpy -27.65 kJ/mol, or -0.05731 eV/atom (calorimetry).", "Measured on TiCu4 (Pnma): formation enthalpy -27.65 kJ/mol (calorimetry)."], "structure": {"cell": {"a": 5.791, "c": 3.672}, "sites": [["Ti", "2a", 0, 0, 0], ["Cu", "8h", 0.1983, 0.4017, 0]], "relaxed_in": "r²SCAN", "before_relaxation": {"source": "a calculated one from the Alexandria database", "space_group": "I4/m", "cell": {"a": 5.864, "c": 3.707}, "sites": [["Ti", "2a", 0, 0, 0], ["Cu", "8h", 0.1988, 0.4013, 0]]}}, "notes_on_the_results": {"notes": ["The crystal lies 7 meV per atom above another structure of this formula, one from the Materials Project in space group Pnma. That structure has a formation energy of −0.091 eV per atom and 12.3 Å³ per atom, and is listed with 20 atoms in its primitive cell. On its own mesh of k-points, that structure's gap is zero in r²SCAN. The Materials Project or the COD lists a sample in that space group.", "The relaxed crystal is itself among the listed phases, one built by analogy with a form of TiAu₄.", "No lower state came from starting with parallel or opposed spins."]}, "run_times": {"relaxation_and_ground_state": ["The learned potential PET-MAD, first guess at the structure, which DFT may not use (5 atoms): 11 s on 4 vCPUs (AMD EPYC).", "r²SCAN single point, 8 runs: from 8 s (5 atoms, 500 k-points, light settings) to 35 s (10 atoms, 250 k-points, spin-polarised, light settings) on 4 vCPUs (Intel Xeon), summing to 2.1 min.", "r²SCAN single point, 2 runs (10 atoms, 324 k-points, spin-polarised, light settings): 13 to 14 s each on 16 vCPUs.", "r²SCAN relaxation (5 atoms, 640 k-points, 5 steps): 22 s on 4 vCPUs (Intel Xeon).", "r²SCAN relaxation (5 atoms, 1,372 k-points, 6 steps): 8 s on 16 vCPUs (AMD EPYC).", "r²SCAN single point with band energies (5 atoms, 768 k-points, bands at 537 k-points): 35 s on 4 vCPUs (Intel Xeon).", "Together these used 22 vCPU-minutes."]}}